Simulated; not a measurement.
{"series": "CH2CHC(C)O* + O* → CHCHC(C)O* + OH*, on the clean faces of conductors", "what_changes": "the face", "about": "These values are gathered from the members' own records, and the series may have further members that aren't given here. A pair of members is compared in the methods that have both. The methods disagree on it if two put it in opposite orders, each by more than any stated margin, and it's otherwise too close to tell if one is within that margin. Signs are counted likewise. A percentage is null where the mean size is within the margin. Agreement between methods doesn't show that they're right.", "quantities": [{"quantity": "the reaction's energy, in eV", "methods_and_checks": ["Plane-wave PAW DFT. rev-vdW-DF2 made the structures and vibrations, from starts that learned potentials proposed, and r²SCAN+rVV10, optB88-vdW and RPBE are single points on those structures. optB88-vdW is close kin to rev-vdW-DF2, so their agreement shows little, and RPBE has no dispersion, so it binds large fragments too weakly. A star marks what is adsorbed. Each fragment is alone in its cell on a clean face, where a film that grows is crowded and rough. Energies are electronic, with no zero-point energy unless they say so. Against 9 binding energies of H, O and small molecules on Ru, Rh and Ir, derived from measurements, the mean absolute error was 0.33 eV (29% of the mean size) in rev-vdW-DF2, 0.49 (43%) in r²SCAN+rVV10, 0.33 (29%) in optB88-vdW and 0.29 (25%) in RPBE. In rev-vdW-DF2, all of them were too strong. RPBE's error is mostly that of NH₃ and two alkanes, which it binds too weakly or not at all. In rev-vdW-DF2, 7 differences between them of over 0.2 eV (0.61 on average) were 25% off, and 100% had the right sign. So rev-vdW-DF2 missed our pass mark (0.2 eV and 25%, with differences under 50% off and 85% right in sign). Trends between faces are barely tested. No measured case had a halogen, a precursor or a large ligand, or was on Mo or a compound."], "members": [{"member": "Mo(321)", "rev-vdW-DF2": 0.21, "r²SCAN+rVV10": 0.23, "optB88-vdW": 0.31, "RPBE": 0.43}, {"member": "Ru(10-15)", "rev-vdW-DF2": 0.47, "r²SCAN+rVV10": 0.44, "optB88-vdW": 0.59, "RPBE": 0.68}], "agreement": {"margin": 0.05, "all methods but RPBE": {"on_each_member's_sign": {"agree": 2, "disagree": 0}, "on_each_pair's_order": {"agree": 1, "disagree": 0}}, "all methods": {"on_each_member's_sign": {"agree": 2, "disagree": 0}, "on_each_pair's_order": {"agree": 1, "disagree": 0}}, "r²SCAN+rVV10 against rev-vdW-DF2": {"on_each_member's_sign": {"agree": 2, "disagree": 0}, "on_each_pair's_order": {"agree": 1, "disagree": 0}, "mean_difference": -0.005, "mean_absolute_difference_as_percent_of_the_mean_size": 7.4, "mean_absolute_difference_in_changes_between_members_as_percent_of_their_mean_size": 19.2}, "optB88-vdW against rev-vdW-DF2": {"on_each_member's_sign": {"agree": 2, "disagree": 0}, "on_each_pair's_order": {"agree": 1, "disagree": 0}, "mean_difference": 0.11, "mean_absolute_difference_as_percent_of_the_mean_size": 32.4, "mean_absolute_difference_in_changes_between_members_as_percent_of_their_mean_size": 7.7}, "RPBE against rev-vdW-DF2": {"on_each_member's_sign": {"agree": 2, "disagree": 0}, "on_each_pair's_order": {"agree": 1, "disagree": 0}, "mean_difference": 0.215, "mean_absolute_difference_as_percent_of_the_mean_size": 63.2, "mean_absolute_difference_in_changes_between_members_as_percent_of_their_mean_size": 3.8}}}, {"quantity": "the barrier, as the rise from the reactants to the highest of them, the top and the products, in eV", "methods_and_checks": ["Plane-wave PAW DFT. rev-vdW-DF2 made the structures and vibrations, from starts that learned potentials proposed, and r²SCAN+rVV10, optB88-vdW and RPBE are single points on those structures. optB88-vdW is close kin to rev-vdW-DF2, so their agreement shows little, and RPBE has no dispersion, so it binds large fragments too weakly. A star marks what is adsorbed. Each fragment is alone in its cell on a clean face, where a film that grows is crowded and rough. Energies are electronic, with no zero-point energy unless they say so. Against 15 barriers of small molecules on Ru, Rh, Ir and NiAl, derived from measurements (three are those of functionals that match molecular beams, one of them RPBE), the mean absolute error was 0.41 eV (46% of the mean size) in rev-vdW-DF2, 0.50 (55%) in r²SCAN+rVV10, 0.35 (39%) in optB88-vdW and 0.16 (18%) in RPBE. On average rev-vdW-DF2 put the 7 from the gas 0.56 eV (77%) too low, the 5 splittings on the surface 0.29 eV (31%) too low and the 3 recombinations 0.28 eV (22%) too high. In rev-vdW-DF2, 29 differences between them of over 0.2 eV (0.87 on average) were 58% off, and 86% had the right sign. So rev-vdW-DF2 missed our pass mark (0.2 eV and 25%, with differences under 50% off and 85% right in sign). RPBE met it. Trends between faces are barely tested. No measured case had a halogen, a precursor or a large ligand, or was on Mo or a silicide."], "members": [{"member": "Mo(321)", "rev-vdW-DF2": 1.18, "r²SCAN+rVV10": 1.27, "optB88-vdW": 1.35, "RPBE": 1.53}, {"member": "Ru(10-15)", "rev-vdW-DF2": 1.77, "r²SCAN+rVV10": 1.84, "optB88-vdW": 1.8, "RPBE": 2.03}], "agreement": {"margin": 0.05, "all methods but RPBE": {"on_each_member's_sign": {"agree": 2, "disagree": 0}, "on_each_pair's_order": {"agree": 1, "disagree": 0}}, "all methods": {"on_each_member's_sign": {"agree": 2, "disagree": 0}, "on_each_pair's_order": {"agree": 1, "disagree": 0}}, "r²SCAN+rVV10 against rev-vdW-DF2": {"on_each_member's_sign": {"agree": 2, "disagree": 0}, "on_each_pair's_order": {"agree": 1, "disagree": 0}, "mean_difference": 0.08, "mean_absolute_difference_as_percent_of_the_mean_size": 5.4, "mean_absolute_difference_in_changes_between_members_as_percent_of_their_mean_size": 3.4}, "optB88-vdW against rev-vdW-DF2": {"on_each_member's_sign": {"agree": 2, "disagree": 0}, "on_each_pair's_order": {"agree": 1, "disagree": 0}, "mean_difference": 0.1, "mean_absolute_difference_as_percent_of_the_mean_size": 6.8, "mean_absolute_difference_in_changes_between_members_as_percent_of_their_mean_size": 23.7}, "RPBE against rev-vdW-DF2": {"on_each_member's_sign": {"agree": 2, "disagree": 0}, "on_each_pair's_order": {"agree": 1, "disagree": 0}, "mean_difference": 0.305, "mean_absolute_difference_as_percent_of_the_mean_size": 20.7, "mean_absolute_difference_in_changes_between_members_as_percent_of_their_mean_size": 15.3}}}]}